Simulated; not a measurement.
{"formula": "TiSe2", "space_group": "P-3m1", "property": "plasma frequency and Fermi velocity", "method": {"name": "r²SCAN+rVV10", "program": "The DFT code and BoltzTraP2 26.3.1", "known_error": "In our tests on 28 metals, its plasma frequencies missed the measured ones by 13% in the median and were mostly too high, most of all in the magnets Fe and FeSn, at 1.7 and 2.6 times the measured."}, "notes": ["BoltzTraP2 interpolated the bands from 2584 irreducible k-points. The sums over the Fermi surface are at 300 K, without spin–orbit coupling. The plasma frequency is Drude's, unscreened. All electrons are taken to have one mean free path λ, which isn't calculated. Correlations that make electrons heavier are left out."], "caution": "Some of these results are doubtful; see the notes after them.", "structure": {"cell": {"a": 3.543, "c": 6.083}, "sites": [["Ti", "1a", 0, 0, 0], ["Se", "2d", "1/3", "2/3", 0.2501]], "relaxed_in": "r²SCAN+rVV10", "starting_structure": "a measured one from the Crystallography Open Database"}, "values": {"plasma_frequency_eV": 1.64, "rms_fermi_velocity_1e5_m_per_s": 3.64, "resistivity_times_mean_free_path_1e-16_ohm_m2": 76.4, "lowest_plasma_frequency_eV": 0.62, "highest_plasma_frequency_eV": 1.96, "resistivity_times_mean_free_path_along_best_axis_1e-16_ohm_m2": 56.2, "resistivity_times_mean_free_path_along_worst_axis_1e-16_ohm_m2": 271}, "measured": ["The measured band gap is 0.074 eV, an indirect gap, above the charge-density-wave transition, at 300 K, by angle-resolved photoemission, on a single crystal, taken here to be of the form with space group P-3m1 (Watson et al., arXiv:1808.07141, 2018).", "A measured gap includes the effects of vibrations and of spin–orbit coupling, which usually narrow it, and an optical one is lower again by the exciton's binding. Where the gap is indirect, a value that isn't said to be direct or indirect may be the lowest direct gap.", "Measured: plasma energy 0.992 eV (single crystal, in the basal plane, 300 K, Drude-Lorentz fit to infrared reflectance)."], "ground_state": {"method": "r²SCAN+rVV10", "program": "dft", "energy_above_hull_meV_per_atom": 0, "magnetic_order": "none"}, "notes_on_the_results": {"notes": ["A gap has been measured in this crystal, though the bands that are used here have none. So it may really be no metal, and the results hold only for the calculated state.", "The plasma frequency is 1.96 eV in the ab plane and 0.62 along c, with a root mean square of 1.64.", "The resistivity times λ is 56.2 × 10⁻¹⁶ Ω m² in the ab plane and 271 along c, with a harmonic mean of 76.4.", "The remaining notes are on the crystal's structure and ground state.", "Only estimates put some other structures of this formula higher, so one may still be lower. They rest on stored DFT results in the DFT code's r²SCAN, shifted by a fit to the scale of the DFT code's r²SCAN+rVV10. Only the shift depends on structures that a learned potential relaxed."]}, "run_times": {"this_property": ["r²SCAN+rVV10 single point with band energies, 5 runs (3 atoms, 847 k-points): from 5 s (bands at 147 k-points) to 8 s (bands at 320 k-points) on 4 vCPUs (AMD EPYC), summing to 33 s.", "r²SCAN+rVV10 single point with band energies, 2 runs (3 atoms, 847 k-points): 5 s (bands at 919 k-points) and 21 s (bands at 2,584 k-points) on 16 vCPUs.", "BoltzTraP2, band interpolation and Boltzmann transport, 4 runs (3 atoms, 5 bands): from 5 s (147 irreducible k-points) to 45 s (2,584 irreducible k-points) on 4 vCPUs (AMD EPYC), summing to 65 s.", "Together these used 13 vCPU-minutes."]}}